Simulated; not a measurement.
{"formula": "SnGeSe2", "space_group": "Pmc2_1", "property": "one free layer's structure and bands, and the energy to peel it off the crystal", "method": {"name": "r²SCAN+rVV10, with HSE06 for the gap that is marked so", "program": "dft", "known_error": "In our tests its exfoliation energies lay within the wide scatter of measurements for three crystals and 35% under the one measurement for a fourth, the gaps of 11 monolayers were on average a fifth narrower than tunnelling spectra give on a substrate (which itself narrows them), and the ionisation energies of three dichalcogenides were within 0.15 eV of the usual values on a substrate, so that with the narrow gaps their affinities came out 0.4 to 0.6 eV too large, while wide-gap BN's ionisation energy was 1.5 eV too small. Those tests were all without HSE06."}, "notes": ["A layer's two faces differ, and the crystal's layers all point one way, so the free layer's energy includes that of the field across it, which the crystal lacks.", "X lies along the layer's a, and Y along its b.", "The layer is polar, so its ionisation energies and affinities are for its lower face and then its upper one, by the heights in its structure.", "The layer's other figures leave out spin–orbit coupling.", "The layer was relaxed with about 14 Å of vacuum between its images, keeping its symmetry, and wasn't tested for distortions or unstable vibrations. Its cell is converged to about 0.3% by its stress, with any steps made between relaxations in fixed cells.", "The space group and the ground state are the bulk crystal's, as are the sizes of the errors in the later notes, though their warnings about the method hold for the layer too."], "caution": "Some of these results are doubtful; see the notes after them.", "structure": {"free_layer": {"layer_group_in_its_standard_setting": "pm11", "cell": {"a": 3.952, "b": 4.604, "gamma": 90.0}, "columns": ["element", "x", "y", "height_Å"], "atoms": [["Sn", 0.0, 0.2082, 1.386], ["Ge", 0.5, 0.6917, -1.386], ["Se", 0.0, 0.322, -1.262], ["Se", 0.5, 0.7967, 1.082]], "relaxed_in": "r²SCAN+rVV10"}, "bulk_crystal": {"cell": {"a": 3.951, "b": 4.58, "c": 11.187}, "sites": [["Sn", "2a", 0, 0.1354, 0], ["Ge", "2b", 0.5, 0.3762, 0.2366], ["Se", "2a", 0, 0.261, 0.7542], ["Se", "2b", 0.5, 0.2692, 0.4585]], "relaxed_in": "r²SCAN+rVV10", "starting_structure": "a calculated one from the Materials Project"}}, "values": {"exfoliation_energy_meV_per_Å2": 32.5, "exfoliation_energy_meV_per_atom": 147, "layer_band_gap_eV": 1.35, "layer_gap_is_direct": false, "layer_least_direct_gap_eV": 1.73, "layer_valence_top_at": "a point 0.8 of the way from Γ to Y", "layer_conduction_bottom_at": "X", "layer_band_gap_hse06_eV": 1.6, "layer_band_gap_with_spin_orbit_eV": 1.31, "layer_ionisation_energy_eV": [5.06, 4.67], "layer_electron_affinity_eV": [3.71, 3.32], "layer_step_in_vacuum_level_eV": 0.39, "layer_magnetic_order": "none", "layer_thickness_between_outermost_nuclei_Å": 2.77, "layer_strain_when_freed_percent": {"least": 0.0, "greatest": 0.5}, "layer_spacing_in_the_crystal_Å": 5.59, "shortest_contact_between_layers_Å": 3.37}, "ground_state": {"method": "r²SCAN+rVV10", "program": "dft", "energy_above_hull_meV_per_atom": 21, "magnetic_order": "none"}, "notes_on_the_results": {"notes": ["Where the edges lie is less sure than the gap, since other valleys may come close.", "In HSE06, by the DFT code, at the same positions and without spin–orbit coupling or a dipole correction, the layer's gap is 1.60 eV, indirect by 0.41 eV. The crystal's gap in HSE06 is 1.13 eV.", "In the DFT code's r²SCAN+rVV10, with no dipole correction, the layer's gap is 1.31 eV with spin–orbit coupling and 1.35 eV without.", "The shortest contact between the crystal's layers is Sn–Se, which may be partly a chemical bond, unlike those in the van der Waals crystals of our tests.", "The remaining notes are on the crystal's structure and ground state.", "At its size, the gap in r²SCAN+rVV10 is typically 20 to 40% too narrow, by our tests, and can be under half the real one."]}, "run_times": {"this_property": ["r²SCAN+rVV10 single point, 8 runs: from 10 s (4 atoms, 24 k-points, cell with vacuum) to 51 s (8 atoms, 224 k-points) on 4 vCPUs (AMD EPYC), summing to 3.7 min.", "r²SCAN+rVV10 single point (8 atoms, 224 k-points): 16 s on 16 vCPUs (AMD EPYC).", "r²SCAN+rVV10 relaxation in a fixed cell, 4 runs (4 atoms, 56 k-points, cell with vacuum): from 21 s (6 steps) to 24 s (8 steps) on 4 vCPUs (AMD EPYC), summing to 88 s.", "r²SCAN+rVV10 single point with band energies, 12 runs (4 atoms, 30 k-points, cell with vacuum): from 14 s (bands at 30 k-points) to 31 s (bands at 70 k-points) on 4 vCPUs (AMD EPYC), summing to 3.5 min.", "HSE06 single point with band energies, 2 runs: 25 s (8 atoms, 72 k-points, bands at 8 k-points) and 35 s (4 atoms, 70 k-points, bands at 5 k-points) on 16 vCPUs (AMD EPYC).", "r²SCAN+rVV10+SOC single point with band energies (4 atoms, 24 k-points, bands at 15 k-points, cell with vacuum): 10 s on 16 vCPUs (AMD EPYC).", "Together these used 58 vCPU-minutes."]}}